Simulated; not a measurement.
{"formula": "Sc6Ru5Pt", "space_group": "Immm", "property": "Mössbauer parameters", "of": {"nucleus": "99Ru"}, "method": {"name": "r²SCAN", "program": "dft", "known_error": "In our tests its isomer shifts missed 11 measured ones by 0.06 mm/s on average, of a range of 1.9."}, "notes": ["The parameters are for atoms at rest. Velocities are for the γ ray of 89.4 keV. The coupling is eQVzz, for the excited level's tabulated quadrupole moment Q of +231 mb (Stone, IAEA, INDC(NDS)-0833, 2021). A site's number counts its element's sites in the structure's order.", "The isomer shift is against Ru metal, from the density at the nucleus by a straight line that is fitted to the measured shifts of 11 sites. Four of those are complex ions, which we calculated in salts of our own choice. We haven't compared this nucleus's calculated couplings with measured ones.", "Spin–orbit coupling is left out, which can move the gradients at and beside Pt. In our tests it moved some heavy elements' by next to nothing, and Bi's in Bi₂Se₃ by over half."], "structure": {"cell": {"a": 4.532, "b": 6.413, "c": 13.566}, "sites": [["Sc", "4g", 0, 0.2429, 0], ["Sc", "8l", 0, 0.2536, 0.3308], ["Ru", "2b", 0, 0.5, 0.5], ["Ru", "4i", 0, 0, 0.1669], ["Ru", "4j", 0.5, 0, 0.3351], ["Pt", "2c", 0.5, 0.5, 0]], "relaxed_in": "r²SCAN", "starting_structure": "a guess, made by putting other elements into a known structure and scaling its cell"}, "values": {"sites": {"Ru1": {"isomer_shift_mm_per_s": -0.16, "quadrupole_coupling_mm_per_s": 0.35, "Vzz_1e21_V_per_m2": 4.53, "asymmetry": 0.33, "Vzz_axis": "along b"}, "Ru2": {"isomer_shift_mm_per_s": -0.12, "quadrupole_coupling_mm_per_s": -0.02, "Vzz_1e21_V_per_m2": -0.29, "asymmetry": 0.17, "Vzz_axis": "along a"}, "Ru3": {"isomer_shift_mm_per_s": -0.16, "quadrupole_coupling_mm_per_s": -0.17, "Vzz_1e21_V_per_m2": -2.2, "asymmetry": 0.58, "Vzz_axis": "along b"}}, "mean_isomer_shift_mm_per_s": -0.14}, "ground_state": {"method": "r²SCAN", "program": "dft", "energy_above_hull_meV_per_atom": 0, "magnetic_order": "none"}, "notes_on_the_results": {"notes": ["By Löwdin's projections, Ru1's d orbitals hold 7.62 electrons, and dxy + dx²−y² − (dxz + dyz)/2 − dz² is +0.02, with z along the axis of Vzz; Ru2's d orbitals hold 7.61 electrons, and dxy + dx²−y² − (dxz + dyz)/2 − dz² is 0.00, with z along the axis of Vzz; Ru3's d orbitals hold 7.64 electrons, and dxy + dx²−y² − (dxz + dyz)/2 − dz² is −0.01, with z along the axis of Vzz. These counts move charge from anions to cations, so they compare only between sites with like neighbours, and to about 0.03 electron. A positive imbalance makes Vzz more positive, but uneven p orbitals, which aren't counted, often outweigh it."]}, "run_times": {"this_property": ["r²SCAN single point with electric field gradients, 2 runs (12 atoms): 15 s (480 k-points) and 30 s (960 k-points) on 16 vCPUs (Intel Xeon).", "r²SCAN single point (12 atoms, 480 k-points): 21 s on 16 vCPUs (Intel Xeon).", "Together these used 18 vCPU-minutes."]}}